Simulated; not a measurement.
{"material": "amorphous Al₀.₅Ti₀.₅O₁.₂₇N₀.₃₂ on GaN", "family": "amorphous insulators on GaN and silicon carbide", "design": {"channel": "GaN", "host": "Ti", "guest": "Al", "share": 0.5, "nitrogen": 0.2}, "what": "one cell of amorphous Al₀.₅Ti₀.₅O₁.₂₇N₀.₃₂", "formula": "Al22Ti22N14O56", "method": "Quenched from the melt with the learned potential PET-MAD, which also gave the vibrations, and relaxed with its cell in r²SCAN (our DFT code). The gap with vibrations is from one snapshot, so its difference from the gap at rest is noisy. A gap is at Γ. It passes over one filled level for every 20 anions, and up to as many empty ones that are spread over fewer than ten atoms. The optical permittivity is from r²SCAN in VASP.", "check_against_measurements": {"summary": "Barriers for holes were compared with 18 photoemission values from three groups, mostly of simple oxides on GaN. A change of insulator within one group's values was 0.63 eV off, against 1.03 eV for predicting no change, but among the metal oxides alone it was hardly better than predicting no change. Barriers for electrons failed the same check (1.6 eV off, no better than no change), and oxynitrides, the interface's own dipole and the other properties are unchecked.", "properties": {"barrier for holes": {"bar": "missed, with an error in a change of 0.63 eV, where 0.5 was allowed and predicting no change gives 1.03", "least_change_taken_as_resolved": "0.65 eV"}}, "failed": {"barrier for electrons": "an error in a change of 1.63 eV, against a bar of 0.50 and 1.60 for predicting no change"}}, "known_limit": "Against 12 measured cases on GaN and SiC, ten of this method's conduction edges were within about 0.8 eV, as often high as low. MgO's was about 3 eV too low, and that of an oxide of Al and Ti 1.5 eV too high. So a change in the barrier for electrons between insulators was no better than predicting none.", "caveats": ["By our own rule, a cell is partly crystallised if its cations' strongest Bragg peak is over half a perfect crystal's. Glassy ones have 0.15 to 0.4 of it, and some lie between.", "The hybrid's gaps of these glasses can miss those of real films by about 2 eV either way. Silica's is 9.9 eV against a measured 8.9 (Afanas'ev and Stesmans, 2000), and MgO's barriers on GaN are 2.3 eV for holes and 0.1 for electrons, against a measured 1.2 and 2.8 (Supardan and colleagues, 2019)."], "quench_ps": 13.8, "partly_crystallised": false, "density_g_cm3": 3.25, "optical_permittivity_zz": 4.382, "gap_ev": {"r2scan": 2.756, "hse06": 3.804, "dielectric_dependent_pbe0": 4.38, "dielectric_dependent_pbe0_with_vibrations": 4.083}, "cations": {"Al": {"anions_around": 4.227, "median_bond_angstrom": 1.803}, "Ti": {"anions_around": 5.364, "median_bond_angstrom": 1.964}}, "largest_force_left_ev_angstrom": 0.043, "structure_from_learned_potential": {"lattice_angstrom": [[11.251, 0.0, 0.0], [0.0, 11.251, 0.0], [0.0, 0.0, 11.251]], "sites_fractional": [["O", 0.7674, 0.7539, 0.9867], ["O", 0.4429, 0.2046, 0.6796], ["O", 0.0872, 0.2633, 0.4434], ["O", 0.4425, 0.4418, 0.2511], ["Al", 0.2226, 0.897, 0.7848], ["Al", 0.5754, 0.4457, 0.7087], ["Al", 0.7356, 0.4207, 0.5028], ["Ti", 0.6072, 0.1078, 0.0831], ["O", 0.5981, 0.3748, 0.4379], ["O", 0.0264, 0.6131, 0.0545], ["N", 0.7819, 0.2671, 0.887], ["Ti", 0.439, 0.8778, 0.6469], ["Ti", 0.9302, 0.6177, 0.4654], ["N", 0.5379, 0.7215, 0.9582], ["O", 0.9838, 0.6693, 0.6209], ["Ti", 0.6713, 0.6344, 0.9218], ["Al", 0.0843, 0.539, 0.6526], ["O", 0.0889, 0.5468, 0.817], ["O", 0.2463, 0.8752, 0.6325], ["Al", 0.3191, 0.4956, 0.6501], ["O", 0.2616, 0.2573, 0.156], ["Al", 0.5615, 0.1833, 0.7822], ["O", 0.0416, 0.1847, 0.2521], ["Al", 0.4976, 0.5213, 0.1196], ["O", 0.5753, 0.5803, 0.7877], ["O", 0.7459, 0.7872, 0.6819], ["Al", 0.4761, 0.9604, 0.9017], ["O", 0.964, 0.9489, 0.274], ["O", 0.3712, 0.4631, 0.0402], ["O", 0.8309, 0.5831, 0.8355], ["O", 0.8421, 0.9846, 0.6108], ["N", 0.408, 0.9872, 0.5166], ["O", 0.2461, 0.2046, 0.873], ["Al", 0.4854, 0.2759, 0.5283], ["O", 0.5595, 0.3399, 0.8284], ["N", 0.6546, 0.9337, 0.4405], ["N", 0.1749, 0.8107, 0.173], ["O", 0.521, 0.7649, 0.5813], ["O", 0.1568, 0.859, 0.9208], ["Ti", 0.796, 0.9059, 0.3329], ["Ti", 0.9774, 0.3815, 0.3921], ["Ti", 0.4273, 0.6594, 0.8565], ["O", 0.5432, 0.0727, 0.2204], ["Ti", 0.2274, 0.5077, 0.9303], ["O", 0.7114, 0.3739, 0.654], ["O", 0.6364, 0.5065, 0.0293], ["O", 0.0729, 0.9744, 0.7626], ["O", 0.5601, 0.9293, 0.7641], ["Ti", 0.1532, 0.2162, 0.9976], ["O", 0.2502, 0.0361, 0.3247], ["Ti", 0.7088, 0.0775, 0.5131], ["Al", 0.1926, 0.1414, 0.2272], ["Ti", 0.6792, 0.7166, 0.5081], ["O", 0.5721, 0.1523, 0.4658], ["N", 0.4942, 0.6736, 0.1689], ["O", 0.1884, 0.5011, 0.2202], ["O", 0.0805, 0.6699, 0.3795], ["Ti", 0.5078, 0.9977, 0.3792], ["Al", 0.3144, 0.144, 0.7501], ["O", 0.948, 0.5191, 0.2937], ["Ti", 0.99, 0.0557, 0.6424], ["Al", 0.998, 0.9006, 0.8854], ["O", 0.0069, 0.1725, 0.9575], ["Al", 0.2518, 0.8026, 0.0305], ["O", 0.3873, 0.8904, 0.0251], ["N", 0.0618, 0.0263, 0.4971], ["O", 0.6059, 0.272, 0.0826], ["Ti", 0.734, 0.9531, 0.74], ["O", 0.7732, 0.0866, 0.0767], ["N", 0.6858, 0.1246, 0.6898], ["O", 0.3372, 0.5115, 0.8053], ["Ti", 0.2359, 0.977, 0.5076], ["Al", 0.8646, 0.6953, 0.7215], ["O", 0.9325, 0.2046, 0.6694], ["O", 0.2172, 0.1329, 0.627], ["Al", 0.7933, 0.2514, 0.7229], ["O", 0.1949, 0.3968, 0.6461], ["N", 0.4404, 0.8667, 0.2839], ["O", 0.8339, 0.3255, 0.4284], ["O", 0.2207, 0.6097, 0.5961], ["Al", 0.461, 0.7097, 0.3244], ["Al", 0.9747, 0.6188, 0.9073], ["Ti", 0.6616, 0.3503, 0.9593], ["Al", 0.0646, 0.9308, 0.147], ["Al", 0.218, 0.6813, 0.4551], ["Al", 0.3052, 0.4047, 0.1735], ["O", 0.8205, 0.081, 0.3879], ["O", 0.3618, 0.7824, 0.7815], ["N", 0.8339, 0.984, 0.8687], ["Ti", 0.5205, 0.824, 0.1194], ["Al", 0.8575, 0.1361, 0.949], ["O", 0.1507, 0.385, 0.9962], ["N", 0.5819, 0.6276, 0.4012], ["Ti", 0.2091, 0.2729, 0.5404], ["N", 0.7709, 0.5802, 0.5323], ["N", 0.9991, 0.4733, 0.5216], ["O", 0.1559, 0.0562, 0.1002], ["O", 0.608, 0.9393, 0.0088], ["O", 0.3451, 0.9997, 0.8031], ["Al", 0.2755, 0.884, 0.2783], ["Ti", 0.0734, 0.6058, 0.215], ["O", 0.2858, 0.6606, 0.9693], ["O", 0.5191, 0.1161, 0.919], ["O", 0.2351, 0.8325, 0.4206], ["Ti", 0.9831, 0.0892, 0.3659], ["O", 0.8245, 0.767, 0.411], ["O", 0.344, 0.2827, 0.4556], ["Ti", 0.4863, 0.4961, 0.4141], ["Ti", 0.781, 0.9038, 0.0328], ["O", 0.349, 0.6211, 0.3939], ["O", 0.7224, 0.8699, 0.1957], ["O", 0.9545, 0.9048, 0.0407], ["O", 0.9607, 0.759, 0.8332], ["N", 0.4601, 0.4457, 0.5919]]}, "structure_after_r2scan": {"lattice_angstrom": [[11.137, 0.325, 0.393], [0.325, 11.216, 0.086], [0.393, 0.086, 11.227]], "sites_fractional": [["O", 0.7173, 0.7587, 0.0215], ["O", 0.4203, 0.2035, 0.6907], ["O", 0.1281, 0.2491, 0.389], ["O", 0.4488, 0.4292, 0.2478], ["Al", 0.215, 0.8937, 0.7799], ["Al", 0.5885, 0.441, 0.6865], ["Al", 0.771, 0.41, 0.4795], ["Ti", 0.5833, 0.1192, 0.0866], ["O", 0.6498, 0.3976, 0.3904], ["O", 0.042, 0.6186, 0.0709], ["N", 0.7842, 0.2696, 0.8791], ["Ti", 0.4374, 0.8821, 0.6424], ["Ti", 0.9311, 0.6275, 0.4641], ["N", 0.5245, 0.7246, 0.9269], ["O", 0.9796, 0.645, 0.6308], ["Ti", 0.6751, 0.6526, 0.8923], ["Al", 0.0975, 0.5283, 0.6582], ["O", 0.101, 0.5421, 0.8251], ["O", 0.245, 0.8814, 0.6245], ["Al", 0.3297, 0.4829, 0.6454], ["O", 0.2613, 0.2523, 0.1597], ["Al", 0.5395, 0.1829, 0.7863], ["O", 0.0193, 0.1973, 0.2322], ["Al", 0.4975, 0.5076, 0.1079], ["O", 0.5859, 0.5734, 0.768], ["O", 0.741, 0.7685, 0.7608], ["Al", 0.4517, 0.9709, 0.901], ["O", 0.9657, 0.9743, 0.2863], ["O", 0.3665, 0.4533, 0.0445], ["O", 0.8487, 0.5797, 0.8642], ["O", 0.8364, 0.9566, 0.6254], ["N", 0.4075, 0.9925, 0.5121], ["O", 0.2298, 0.2069, 0.8831], ["Al", 0.4567, 0.2645, 0.5455], ["O", 0.5606, 0.3377, 0.809], ["N", 0.652, 0.929, 0.4477], ["N", 0.1734, 0.8063, 0.1776], ["O", 0.531, 0.7597, 0.5853], ["O", 0.1542, 0.8629, 0.9253], ["Ti", 0.8153, 0.9218, 0.348], ["Ti", 0.0323, 0.3978, 0.3659], ["Ti", 0.4232, 0.6516, 0.8339], ["O", 0.5267, 0.0973, 0.235], ["Ti", 0.2347, 0.4925, 0.9335], ["O", 0.7259, 0.3638, 0.6292], ["O", 0.6318, 0.5121, 0.0041], ["O", 0.0643, 0.969, 0.7627], ["O", 0.5475, 0.9326, 0.7665], ["Ti", 0.137, 0.2147, 0.0157], ["O", 0.2567, 0.0344, 0.322], ["Ti", 0.6849, 0.0721, 0.5275], ["Al", 0.1824, 0.1507, 0.245], ["Ti", 0.6746, 0.7127, 0.4825], ["O", 0.5686, 0.1709, 0.4748], ["N", 0.4824, 0.6605, 0.1544], ["O", 0.1798, 0.4826, 0.2473], ["O", 0.0951, 0.6741, 0.392], ["Ti", 0.5072, 0.9874, 0.3657], ["Al", 0.2838, 0.1464, 0.75], ["O", 0.9541, 0.5469, 0.306], ["Ti", 0.9805, 0.0413, 0.6369], ["Al", 0.9942, 0.9024, 0.8971], ["O", 0.9973, 0.1672, 0.9721], ["Al", 0.2488, 0.7945, 0.0264], ["O", 0.3784, 0.8843, 0.0186], ["N", 0.0541, 0.0407, 0.4868], ["O", 0.5816, 0.2855, 0.0659], ["Ti", 0.7293, 0.9492, 0.7593], ["O", 0.751, 0.0965, 0.0807], ["N", 0.676, 0.1199, 0.701], ["O", 0.3526, 0.499, 0.7989], ["Ti", 0.2325, 0.9846, 0.4966], ["Al", 0.8822, 0.6936, 0.7505], ["O", 0.9252, 0.1936, 0.6544], ["O", 0.1979, 0.1414, 0.6244], ["Al", 0.7849, 0.2419, 0.7184], ["O", 0.2058, 0.39, 0.6664], ["N", 0.4507, 0.8659, 0.2695], ["O", 0.8901, 0.3166, 0.4118], ["O", 0.2313, 0.6044, 0.5997], ["Al", 0.4666, 0.7076, 0.3091], ["Al", 0.9889, 0.6129, 0.9279], ["Ti", 0.6529, 0.3571, 0.941], ["Al", 0.0593, 0.9392, 0.1537], ["Al", 0.2316, 0.6837, 0.4609], ["Al", 0.3078, 0.3932, 0.1839], ["O", 0.8077, 0.0913, 0.4116], ["O", 0.3507, 0.779, 0.7689], ["N", 0.8286, 0.9847, 0.8807], ["Ti", 0.5263, 0.7969, 0.0806], ["Al", 0.8485, 0.1388, 0.9548], ["O", 0.141, 0.3887, 0.0104], ["N", 0.5967, 0.6338, 0.3777], ["Ti", 0.1808, 0.2864, 0.5403], ["N", 0.7808, 0.5726, 0.5154], ["N", 0.0556, 0.4486, 0.5113], ["O", 0.157, 0.0584, 0.114], ["O", 0.5959, 0.9545, 0.0262], ["O", 0.3276, 0.0006, 0.7981], ["Al", 0.2807, 0.8844, 0.2689], ["Ti", 0.0907, 0.6239, 0.2262], ["O", 0.2863, 0.6521, 0.9595], ["O", 0.4924, 0.1207, 0.925], ["O", 0.2429, 0.8345, 0.417], ["Ti", 0.9641, 0.1434, 0.375], ["O", 0.8434, 0.7698, 0.4201], ["O", 0.3272, 0.2903, 0.4688], ["Ti", 0.5142, 0.4843, 0.3941], ["Ti", 0.7685, 0.9106, 0.0501], ["O", 0.3642, 0.6188, 0.3918], ["O", 0.7486, 0.8915, 0.2149], ["O", 0.9475, 0.9091, 0.0545], ["O", 0.9714, 0.7559, 0.8536], ["N", 0.4764, 0.431, 0.5719]]}, "run_times": ["r²SCAN and HSE06 on the channel's crystal in our DFT code (4 atoms): 11 s on 16 vCPUs (Intel Xeon).", "melt, quench and vibrations of the glass with PET-MAD, 6 runs (114 atoms): 3,258 to 14,313 s each on 4 vCPUs (AMD EPYC).", "r²SCAN relaxation of the glass in our DFT code, 6 runs (114 atoms): 210 to 437 s each on 16 vCPUs (AMD EPYC, Intel Xeon).", "levels of the glass in our DFT code, once with HSE06 and twice with dielectric-dependent PBE0, 6 runs (114 atoms): 281 to 452 s each on 16 vCPUs (AMD EPYC, Intel Xeon).", "melt and quench of the insulator on the channel with PET-MAD, 10 runs (295 atoms): 728 to 14,176 s each on 16 vCPUs (AMD EPYC, Intel Xeon).", "r²SCAN relaxation of the stack in our DFT code, 10 runs (385 atoms): 306 to 834 s each on 16 vCPUs (AMD EPYC, Intel Xeon)."]}